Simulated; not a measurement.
{"formula": "BaMg3Rh2", "space_group": "Cmcm", "property": "optical response and colour of a metal", "method": {"name": "r²SCAN", "program": "dft", "known_error": "In our tests on 21 metals, its reflectance near 633 nm missed the measured one by 4 percentage points in the median, but by 19 to 28 in copper, TiN and AuAl₂, and in an earlier test by 38 in VN."}, "notes": ["The spectrum is that of independent particles, without local fields or spin–orbit coupling. The free electrons' damping isn't calculated, but taken as 0.1 eV. The transitions between bands are smeared by 0.1 eV, and their lifetimes, which would smooth peaks and dips, are left out.", "A reflectance is a flat surface's at normal incidence, and the colour is that of its mirror reflection in daylight. They and ε are means over polarisations. The film is free-standing and has that mean ε, and the sunlight is AM1.5G. The sphere is far smaller than the wavelength, and a value for a range is a mean over photon energy.", "The lowest plasmon is taken as the first energy at which ε₁ rises through zero with an ε₂ under 2, or under 5 if that zero is sharp. The strongest peak of energy loss can lie far higher. Over 8 eV ε₁ often grazes zero, so the plasmon can be many eV wide, and another zero could have counted. Its energy hasn't been tested against measurement."], "structure": {"cell": {"a": 10.185, "b": 8.697, "c": 5.933}, "sites": [["Ba", "4c", 0, 0.1305, 0.25], ["Mg", "4c", 0, 0.5191, 0.25], ["Mg", "8g", 0.2012, 0.7641, 0.25], ["Rh", "8e", 0.2819, 0, 0]], "relaxed_in": "r²SCAN", "starting_structure": "a calculated one from the Alexandria database"}, "values": {"unscreened_plasma_energy_of_free_electrons_eV": 2.9, "least_unscreened_plasma_energy_over_polarisations_eV": 2.55, "polarisation_of_plasmon_and_onset": "along b", "lowest_plasmon_eV": 9.39, "interband_onset_eV": null, "reflectance_percent": {"450 nm": 52, "550 nm": 60, "633 nm": 60, "650 nm": 59}, "permittivity_at_633_nm": {"ε1": -6.0, "ε2": 19}, "interband_ε2": {"0.5 eV": 66, "0.75 eV": 39, "1 eV": 29, "1.25 eV": 26, "1.5 eV": 20, "2 eV": 18, "3 eV": 7.0, "5 eV": 3.8}, "plasmonic_quality_−ε1/ε2_at_633_nm": 0.32, "colour_CIELAB": {"L*": 82, "a*": -1, "b*": 7, "C*": 7}, "sunlight_absorbed_by_an_opaque_piece_percent": 41, "daylight_through_a_10_nm_film_percent": 30, "width_of_hyperbolic_range_eV": 0.0, "absorption_of_a_small_sphere_in_water_um2_per_um3": {"400 to 700 nm": 26, "700 to 1350 nm": 6.0}, "mean_interband_ε2_from_800_to_2500_nm": 34}, "ground_state": {"method": "r²SCAN", "program": "dft", "energy_above_hull_meV_per_atom": 76, "magnetic_order": "none"}, "notes_on_the_results": {"notes": ["The free electrons' plasma energy is 2.90 eV (2.6 along a, 3.2 along b and 2.9 along c). The plasmon is given for light polarised along b, where the crystal conducts best. With the transitions between bands, the lowest plasmon lies at 9.39 eV, where that polarisation's ε₁ rises through zero and ε₂, with the free electrons' part, is 1.2.", "For light polarised along b, the ε₂ of the transitions between bands is already over 1 at 0.3 eV, the lowest energy that is looked at, so no onset is given. A clear window, in which it stays under 1 just above the plasmon, is looked for only where the plasmon lies under 5 eV.", "At 633 nm, by axis, ε is −6.4 + 24i along a, −10 + 16i along b and −1.6 + 17i along c. Depending on the polarisation, it reflects 62% along a, 65% along b and 53% along c, a contrast of 12 points.", "The absorption of a small sphere of it in water has no strong, clear peak between 0.5 and 5 eV, but rises to 111 μm² per μm³ by 5 eV. The sphere's plasmon needs ε₁ near −3.5 and a small ε₂.", "From 1.17 eV to 1.77 eV, ε₁ is negative for one polarisation and positive for another. But to count as hyperbolic it has to be larger in size than ε₂ in both, and no such range is 0.05 eV wide. Within that stretch it comes nearest at 1.52 eV, where ε is 8.8 + 23i along a, −14 + 19i along b and −3.9 + 18i along c."]}, "run_times": {"this_property": ["r²SCAN single point with independent-particle optics (12 atoms, 240 k-points, 120-point k-mesh for the optics, 181 bands, k·p interpolation between the k-points): 2.5 min on 4 vCPUs (AMD EPYC)."]}}